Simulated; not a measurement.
{"formula": "K2Mn(SO4)2·2H2O", "space_group": "P-1", "property": "relaxed structure and ground state", "method": {"name": "B3LYP", "program": "dft", "in_general": "The crystal is relaxed with density functional theory in a plane-wave PAW code, using B3LYP, a hybrid functional that was fitted to molecules, with a fifth of exact exchange, with spin. DFT starts from a learned potential's guess (PET-MAD or PET-OMat) where that lies near the starting structure, and from the starting structure too where the guess goes far. A few collinear magnetic orders are tried wherever a moment survives, and the relaxation keeps the starting symmetry unless such an order lowers it. All this is at 0 K, for perfectly ordered crystals, without zero-point energy, spin–orbit coupling, a Hubbard U or long-range dispersion forces. Here r²SCAN relaxes each crystal first and searches its magnetic orders. B3LYP then relaxes it again on a coarser k-mesh, and its energy is corrected to the usual mesh by the change that r²SCAN shows between the two. In HSE06, where we tested it, that leaves an error of about 2 meV per atom in an insulator, and up to 20 in a metal. Where both functionals give a crystal no moments and a gap of over 0.15 eV, and r²SCAN shows that the coarser mesh displaces its structure, that is corrected in the same way."}, "structure": {"cell": {"a": 6.647, "b": 7.567, "c": 10.855, "alpha": 72.48, "beta": 73.67, "gamma": 68.68}, "sites": [["K", "2i", 0.2029, 0.2494, 0.1029], ["K", "2i", 0.2711, 0.7365, 0.4276], ["Mn", "2i", 0.2461, 0.0306, 0.7498], ["H", "2i", 0.1608, 0.4241, 0.7122], ["H", "2i", 0.2696, 0.6609, 0.8633], ["H", "2i", 0.3776, 0.6758, 0.7131], ["H", "2i", 0.3562, 0.3274, 0.7928], ["S", "2i", 0.2626, 0.7794, 0.0738], ["S", "2i", 0.2609, 0.2289, 0.4147], ["O", "2i", 0.0647, 0.3592, 0.3613], ["O", "2i", 0.1113, 0.8768, 0.1815], ["O", "2i", 0.163, 0.6573, 0.0425], ["O", "2i", 0.1886, 0.1156, 0.5483], ["O", "2i", 0.245, 0.7297, 0.7746], ["O", "2i", 0.2876, 0.3112, 0.7297], ["O", "2i", 0.3054, 0.9337, 0.955], ["O", "2i", 0.3912, 0.0881, 0.3278], ["O", "2i", 0.4006, 0.3384, 0.4212], ["O", "2i", 0.4731, 0.662, 0.1166]], "relaxed_in": "B3LYP", "starting_structure": "a measured one from the Crystallography Open Database", "before_relaxation": {"space_group": "P-1", "cell": {"a": 6.574, "b": 7.332, "c": 10.7, "alpha": 72.89, "beta": 73.91, "gamma": 69.77}, "sites": [["K", "2i", 0.2094, 0.2512, 0.0997], ["K", "2i", 0.265, 0.734, 0.4267], ["Mn", "2i", 0.2475, 0.0274, 0.7495], ["H", "2i", 0.181, 0.409, 0.7205], ["H", "2i", 0.271, 0.668, 0.841], ["H", "2i", 0.335, 0.685, 0.718], ["H", "2i", 0.337, 0.327, 0.7836], ["S", "2i", 0.254, 0.7761, 0.0755], ["S", "2i", 0.2665, 0.2269, 0.4162], ["O", "2i", 0.0743, 0.3671, 0.363], ["O", "2i", 0.1087, 0.8808, 0.1824], ["O", "2i", 0.1417, 0.6583, 0.0441], ["O", "2i", 0.1894, 0.1053, 0.5476], ["O", "2i", 0.238, 0.7229, 0.7717], ["O", "2i", 0.2877, 0.3141, 0.7306], ["O", "2i", 0.3091, 0.9291, 0.9554], ["O", "2i", 0.3931, 0.089, 0.3244], ["O", "2i", 0.412, 0.3316, 0.4296], ["O", "2i", 0.4595, 0.6484, 0.1208]]}}, "values": {"volume_Å3_per_atom": 12.52, "density_g_per_cm3": 2.52, "formation_energy_eV_per_atom": -1.591, "band_gap_eV": 5.93, "least_direct_gap_eV": 6.06, "magnetic_order": "antiferromagnetic", "net_spin_moment_μB_per_formula_unit": 0.0, "largest_atomic_spin_moment_μB": 4.3}, "measured": ["Measured at an unlisted temperature: a = 6.574 Å, b = 7.332 Å, c = 10.700 Å, α = 72.89°, β = 73.91° and γ = 69.77° (Zeitschrift für Kristallographie 217, 242, 2002; COD 8103745). The relaxed volume is 4.9% larger. In the measured cell, the relaxed fractional coordinates put every atom but H within 0.15 Å of its measured place, and every H within 0.26 Å. A measured place of H is often rough, above all where it was found with X-rays, which hardly see H and put it too near the atom that it is bonded to."], "notes_on_the_results": {"notes": ["Relaxed K₂Mn(SO₄)₂·2H₂O: space group P-1, 38 atoms in the primitive cell, 12.52 Å³ per atom, 2.52 g/cm³", "Neighbours: K1 has 9 O at 2.80 to 3.04 Å. K2 has 9 O (7 at 2.81 to 2.91 and 2 at 3.31 to 3.40 Å) [1 more O at 3.71 Å]. Mn has 6 O at 2.18 to 2.25 Å [MnO₆ octahedron, angles 84 to 96°]. H1, H2 and H3 have 1 O at 0.97 to 0.98 Å, and face 1 O at 1.76 to 1.92 Å (O–H···O 145 to 167°). H4 has 1 O at 0.98 Å, and faces 1 O at 1.73 Å (O–H···O 168°). S1 and S2 have 4 O at 1.47 to 1.50 Å. O1, O3 and O9 have 1 S at 1.47 to 1.48 Å and 2 K at 2.83 to 3.02 Å. O2, O7 and O8 have 1 S at 1.50 Å, 1 Mn at 2.19 to 2.25 Å (S–O–Mn 133 to 137°) and 2 K at 2.80 to 3.04 Å. O4 has 1 S at 1.49 Å, 1 Mn at 2.19 Å (S–O–Mn 141°) and 2 K at 2.81 and 3.31 Å. O5 and O6 have 2 H at 0.97 to 0.98 Å (107 to 110° apart), 1 Mn at 2.18 to 2.21 Å and 1 K at 2.87 to 2.90 Å. O10 has 1 S at 1.48 Å and 1 K at 2.82 Å. The shortest K–S distance is 3.42 Å, K–Mn 3.96 Å and K–K 3.99 Å.", "DFT ends in this structure both from the starting structure and from a learned potential's guess. Those two relaxations were in r²SCAN, from whose result B3LYP went on.", "Formation energy: −1.591 eV per atom, from bcc K (space group Im-3m), antiferromagnetic δ-Mn (space group Im-3m, not its usual form), H₂ molecules, orthorhombic S₈ (space group Fddd) and O₂ molecules.", "Magnetism: antiferromagnetic, with no net moment. Spins are opposed in all of the Mn–Mn pairs at 5.48 Å and in all at 5.58 Å. The spins form alternating (001) layers, 5.1 Å apart. The moments within atomic spheres, whose radii are about 0.4 of each atom's shortest bond and so grow with it, are Mn ±4.30 μB. r²SCAN searched the magnetic orders from 16 collinear starts, and its best with opposed spins was then relaxed in B3LYP, as were parallel spins. In B3LYP it lies 2.1 meV per Mn below them. In r²SCAN itself, the best order with opposed spins lies 3.3 meV per Mn below parallel spins.", "r²SCAN had relaxed the crystal to 11.82 Å³ per atom.", "Band gap (B3LYP): 5.93 eV, indirect, from the zone-boundary point k = (0.5, 0.5, 0) to Γ. The least direct gap is 6.06 eV, at Γ. On this structure r²SCAN's gap is 4.09 eV, and its least direct gap is 4.12 eV. Here k is in the reciprocal axes of the conventional cell."]}, "run_times": {"this_calculation": ["The learned potential PET-OMat, first guess at the structure, which DFT may not use (38 atoms): 15 s on 4 vCPUs (Intel Xeon).", "r²SCAN single point, 30 runs (spin-polarised): from 6 s (38 atoms, 18 k-points, light settings) to 65 s (38 atoms, 90 k-points) on 16 vCPUs, summing to 8.7 min.", "r²SCAN relaxation, 2 runs (38 atoms, 18 k-points, spin-polarised, 7 steps): 20 to 22 s each on 16 vCPUs (AMD EPYC).", "B3LYP single point, 2 runs (38 atoms, 12 k-points, spin-polarised): 39 s to 1.9 min each on 16 vCPUs (AMD EPYC).", "PBEsol+U single point, 2 runs (38 atoms, 8 k-points, spin-polarised): 30 to 38 s each on 4 vCPUs (Intel Xeon).", "B3LYP single point, 2 runs (38 atoms, 12 k-points, spin-polarised): 5.2 to 5.6 min each on 16 vCPUs (AMD EPYC).", "B3LYP relaxation, 2 runs (38 atoms, 12 k-points, spin-polarised, 8 steps): 2.8 to 4.4 min each on 16 vCPUs.", "r²SCAN single point with band energies, 3 runs (38 atoms, 90 k-points, spin-polarised): from 46 s (bands at 15 k-points) to 88 s (bands at 44 k-points) on 16 vCPUs (AMD EPYC), summing to 3.7 min.", "B3LYP single point with band energies (38 atoms, 12 k-points, bands at 3 k-points, spin-polarised): 80 s on 16 vCPUs (AMD EPYC).", "Together these used 9.4 vCPU-hours."]}}